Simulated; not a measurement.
{"formula": "RbFe2AuCl8", "space_group": "P-1", "property": "magnetic ordering temperature, exchange couplings and magnons", "method": {"name": "r²SCAN+U+rVV10 (U = 2.5 eV on Fe) fit to collinear orders' energies, with a classical Monte Carlo", "program": "The DFT code and UppASD 6.0.2", "known_error": "On oxides and fluorides with a U it was mostly too low, and came within a quarter of the measured ordering temperature for 7 of 9 in our first test but only 1 of 11 in a second, where it gave 0.1 to 2 times the measured one, and it was far too high for a ferromagnetic iodide."}, "notes": ["The couplings are from the energies of collinear orders, with the relaxed crystal held. 24 runs were made, in cells of up to 48 atoms. The k-meshes have 8 to 18 points.", "The magnons are from linear spin-wave theory without anisotropy.", "The Curie–Weiss temperature is much rougher than an ordering temperature, and can have the wrong sign where couplings compete.", "A coupling's neighbours are the number of such pairs that an atom of its first site has, on average.", "With the same couplings, quantum spins S would have mean-field and Curie–Weiss temperatures (S + 1)/S times as large as these classical ones.", "With a U the couplings and magnons may still be too strong. Classical spins order too low, which can hide that in the temperature.", "The values leave out spin–orbit coupling.", "The remaining notes are on the crystal's structure and ground state.", "In our tests on five chlorides and bromides, the gap in r²SCAN with a U was up to 1.5 eV too narrow.", "With spin–orbit coupling a gap in r²SCAN+U+rVV10 is usually too narrow, so it needn't be nearer the real one than the gap without.", "r²SCAN+U+rVV10 can choose the wrong magnetic order, or give one to a crystal that really has none."], "caution": "Some of these results are doubtful; see the notes after them.", "structure": {"cell": {"a": 6.853, "b": 6.913, "c": 8.385, "alpha": 68.11, "beta": 85.13, "gamma": 67}, "sites": [["Rb", "1a", 0, 0, 0], ["Fe", "2i", 0.2054, 0.5907, 0.6763], ["Au", "1f", 0.5, 0, 0.5], ["Cl", "2i", 0.0986, 0.2799, 0.2156], ["Cl", "2i", 0.1774, 0.6605, 0.4015], ["Cl", "2i", 0.3769, 0.2314, 0.8263], ["Cl", "2i", 0.3893, 0.7738, 0.7379]], "relaxed_in": "r²SCAN+U+rVV10 (U = 2.5 eV on Fe)", "starting_structure": "a calculated one from the Alexandria database"}, "values": {"neel_temperature_K": 21, "mean_field_temperature_K": 32, "curie_weiss_temperature_K": -41, "model_keeps_the_order": true, "magnon_bandwidth_meV": 3.7, "fastest_magnon_speed_km_per_s": 2.5, "slowest_magnon_speed_km_per_s": 0.45, "mean_spins_with_what_they_induce_μB": {"Fe": 5.0}, "chief_couplings": [{"pair": "Fe–Fe", "distance_Å": 4.84, "neighbours": 1, "spins": "opposed", "J_meV": -0.22}, {"pair": "Fe–Fe", "distance_Å": 5.02, "neighbours": 1, "spins": "opposed", "J_meV": -0.95}, {"pair": "Fe–Fe", "distance_Å": 5.02, "neighbours": 1, "spins": "parallel", "J_meV": -0.16}, {"pair": "Fe–Fe", "distance_Å": 5.84, "neighbours": 1, "spins": "opposed", "J_meV": -0.59}, {"pair": "Fe–Fe", "distance_Å": 6.48, "neighbours": 1, "spins": "parallel", "J_meV": -0.24}, {"pair": "Fe–Fe", "distance_Å": 6.85, "neighbours": 2, "spins": "opposed", "J_meV": -1.4}, {"pair": "Fe–Fe", "distance_Å": 6.91, "neighbours": 2, "spins": "opposed", "J_meV": -1.1}, {"pair": "Fe–Fe", "distance_Å": 7.57, "neighbours": 1, "spins": "opposed", "J_meV": -2.6}, {"pair": "Fe–Fe", "distance_Å": 7.6, "neighbours": 2, "spins": "parallel", "J_meV": -0.2}, {"pair": "Fe–Fe", "distance_Å": 8.79, "neighbours": 1, "spins": "parallel", "J_meV": -0.09}, {"pair": "Fe–Fe", "distance_Å": 9.05, "neighbours": 1, "spins": "parallel", "J_meV": -0.24}]}, "ground_state": {"method": "r²SCAN+U+rVV10", "program": "dft", "energy_above_hull_meV_per_atom": 77, "magnetic_order": "antiferromagnetic"}, "notes_on_the_results": {"notes": ["They are fitted to E = −Σ J e·e over pairs of unit vectors, so a positive J favours parallel spins. There are 15 couplings, out to 9.3 Å, which take in those of longer bonds. Of the couplings, 4 are too small to tell from none, and taken as none. The fit has no separate term for one bond within that reach, at 9.16 Å, so its coupling is either missing or taken in by others. The fit misses the energies by 0.02 meV per spin, where those energies span 9.4 meV per spin.", "All of one atom's couplings add up to: Fe +8.25 meV. In such a sum each counts as positive where it favours this order. In the model, parallel spins lie 9.4 meV per spin above this order, with the structure held.", "In the model this order is stable against every small turn, so no spiral, canting or other order lies lower.", "The remaining notes are on the crystal's structure and ground state.", "The crystal's relaxation began in space group C2/m with 12 atoms in the primitive cell, and didn't keep that symmetry."]}, "run_times": {"this_property": ["r²SCAN+U+rVV10 single point, 24 runs (spin-polarised): from 8 s (24 atoms, 18 k-points) to 38 s (48 atoms, 12 k-points) on 16 vCPUs, summing to 7.5 min.", "UppASD, classical Heisenberg Monte Carlo temperature scan with the model's ground state and spin waves (4 spins and 28 couplings per cell, supercells of some thousands of spins): 21 s on 16 vCPUs (AMD EPYC).", "Together these used 2.1 vCPU-hours."]}}